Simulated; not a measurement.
{"formula": "SnNb2O6", "space_group": "C2/c", "property": "relaxed structure and ground state", "method": {"name": "r²SCAN", "program": "dft", "spin_orbit_shift_from": {"band gap": "r²SCAN+SOC", "formation energy": "r²SCAN+SOC"}, "in_general": "The crystal is relaxed with density functional theory in a plane-wave PAW code, using r²SCAN, a meta-GGA functional, with spin. DFT starts from a learned potential's guess (PET-MAD or PET-OMat) where that lies near the starting structure, and from the starting structure too where the guess goes far. A few collinear magnetic orders are tried wherever a moment survives, and the relaxation keeps the starting symmetry unless such an order lowers it. All this is at 0 K, for perfectly ordered crystals, without zero-point energy, spin–orbit coupling, a Hubbard U or long-range dispersion forces."}, "structure": {"cell": {"a": 17.168, "b": 4.892, "c": 5.586, "beta": 91.4}, "sites": [["Sn", "4e", 0, 0.2273, 0.25], ["Nb", "8f", 0.1699, 0.2407, 0.6749], ["O", "8f", 0.0729, 0.0804, 0.5931], ["O", "8f", 0.1435, 0.4605, 0.9267], ["O", "8f", 0.2192, 0.0607, 0.3508]], "relaxed_in": "r²SCAN", "starting_structure": "a measured one from the Crystallography Open Database", "before_relaxation": {"space_group": "C2/c", "cell": {"a": 17.093, "b": 4.877, "c": 5.558, "beta": 90.85}, "sites": [["Sn", "4e", 0, 0.2405, 0.25], ["Nb", "8f", 0.1699, 0.2419, 0.6723], ["O", "8f", 0.0731, 0.0799, 0.5987], ["O", "8f", 0.1426, 0.4581, 0.9308], ["O", "8f", 0.2192, 0.0632, 0.3527]]}}, "values": {"volume_Å3_per_atom": 13.03, "density_g_per_cm3": 5.67, "formation_energy_eV_per_atom": -2.587, "cohesive_energy_eV_per_atom": 6.27, "band_gap_eV": 1.93, "least_direct_gap_eV": 2.04, "formation_energy_with_spin_orbit_eV_per_atom": -2.584, "band_gap_with_spin_orbit_eV": 1.93, "magnetic_order": "none"}, "measured": ["Measured at an unlisted temperature: a = 17.093 Å, b = 4.877 Å, c = 5.558 Å and β = 90.85° (Ercit and Černý, The Canadian Mineralogist 26, 899, 1988; COD 9004194). The relaxed volume is 1.2% larger. In the measured cell, the relaxed fractional coordinates put every atom within 0.07 Å of its measured place."], "notes_on_the_results": {"notes": ["Relaxed SnNb₂O₆: space group C2/c, 18 atoms in the primitive cell, 13.03 Å³ per atom, 5.67 g/cm³", "Neighbours: Sn has 4 O (2 at 2.16 and 2 at 2.37 Å) [SnO₄, all to one side, with angles of 76, 79, 91 and 145°]. Nb has 6 O at 1.84 to 2.20 Å [NbO₆ octahedron, uneven bonds, angles 76 to 101°]. O1 has 1 Nb at 1.89 Å and 2 Sn at 2.16 and 2.37 Å. O2 has 2 Nb at 1.84 and 2.06 Å (151° apart). O3 has 3 Nb (1 at 1.95, 1 at 2.15 and 1 at 2.20 Å). The shortest Nb–Nb distance is 3.41 Å, Sn–Sn 3.57 Å and Sn–Nb 3.72 Å.", "Formation energy: −2.587 eV per atom, from grey Sn (space group Fd-3m), bcc Nb (space group Im-3m) and O₂ molecules.", "Magnetism: no moments survive from a start with parallel spins.", "Band gap (r²SCAN): 1.93 eV, indirect, from the zone-boundary point k = (1, 0, 0) to a point near k = (0.98, 0.27, −0.14). The least direct gap is 2.04 eV, at a point near k = (0.99, 0.21, 0.05). Here k is in the reciprocal axes of the conventional cell.", "Band gap in r²SCAN, with spin–orbit coupling: 1.93 eV, against 1.93 eV without it. With it the least direct gap is 2.03 eV.", "In r²SCAN the coupling raises the formation energy by 0.003 eV per atom, to −2.584."]}, "run_times": {"this_calculation": ["r²SCAN single point (18 atoms, 36 k-points, spin-polarised): 3 s on one H100 GPU.", "r²SCAN single point, 2 runs (18 atoms): 8 s (32 k-points) and 18 s (196 k-points) on 4 vCPUs (Intel Xeon 6975P-C).", "r²SCAN relaxation (18 atoms, 36 k-points, 7 steps): 15 s on 4 vCPUs (AMD EPYC 9R45).", "r²SCAN single point with band energies (18 atoms, 36 k-points, bands at 94 k-points): 8 s on 16 vCPUs (Intel Xeon).", "r²SCAN single point with band energies (18 atoms, 36 k-points, bands at 38 k-points): 13 s on 4 vCPUs (Intel Xeon 6975P-C).", "r²SCAN+SOC single point with band energies (18 atoms, 32 k-points, bands at 14 k-points): 31 s on 4 vCPUs (Intel Xeon 6975P-C).", "Together these used 7.8 vCPU-minutes and 3 s of an H100."]}}